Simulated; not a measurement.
{"formula": "BaIr2As2", "space_group": "C2/c", "property": "plasma frequency and Fermi velocity", "method": {"name": "r²SCAN", "program": "The DFT code and BoltzTraP2 26.3.1", "known_error": "In our tests on 28 metals, its plasma frequencies missed the measured ones by 13% in the median and were mostly too high, most of all in the magnets Fe and FeSn, at 1.7 and 2.6 times the measured."}, "notes": ["BoltzTraP2 interpolated the bands from 282 irreducible k-points. The sums over the Fermi surface are at 300 K, without spin–orbit coupling. The plasma frequency is Drude's, unscreened. All electrons are taken to have one mean free path λ, which isn't calculated. Correlations that make electrons heavier are left out."], "structure": {"cell": {"a": 11.127, "b": 6.959, "c": 7.84, "beta": 132.79}, "sites": [["Ba", "4e", 0, 0.1184, 0.25], ["Ir", "8f", 0.1099, 0.3937, 0.7072], ["As", "8f", 0.1876, 0.3595, 0.0872]], "relaxed_in": "r²SCAN", "starting_structure": "a calculated one from the Alexandria database"}, "values": {"plasma_frequency_eV": 2.17, "rms_fermi_velocity_1e5_m_per_s": 3.69, "resistivity_times_mean_free_path_1e-16_ohm_m2": 40.8, "lowest_plasma_frequency_eV": 1.77, "highest_plasma_frequency_eV": 2.59, "resistivity_times_mean_free_path_along_best_axis_1e-16_ohm_m2": 28.9, "resistivity_times_mean_free_path_along_worst_axis_1e-16_ohm_m2": 62.7}, "ground_state": {"method": "r²SCAN", "program": "dft", "energy_above_hull_meV_per_atom": 24, "magnetic_order": "none"}, "notes_on_the_results": {"notes": ["The plasma frequency is 2.59 eV along b, 2.07 at 17° from the normal to the bc plane and 1.77 at 17° from c, with a root mean square of 2.17. On their own k-mesh, these sums have 0.29 states per eV and atom at the Fermi level.", "The resistivity times λ is 28.9 × 10⁻¹⁶ Ω m² along b, 43.5 at 15° from a and 62.7 at 15° from the normal to the ab plane, with a harmonic mean of 40.8.", "The remaining notes are on the crystal's structure and ground state.", "The crystal lies 24 meV per atom above another structure of this formula, one built by analogy with a form of BaRh₂As₂, in space group I4/mmm."]}, "run_times": {"this_property": ["r²SCAN single point with band energies, 3 runs (10 atoms, 6×6×6 k-mesh): from 7 s (bands at 100 k-points) to 45 s (bands at 320 k-points) on 16 vCPUs, summing to 63 s.", "BoltzTraP2, band interpolation and Boltzmann transport, 2 runs (10 atoms, 4 bands): 3 s (100 irreducible k-points) and 4 s (282 irreducible k-points) on 4 vCPUs (Intel Xeon).", "Together these used 17 vCPU-minutes."]}}